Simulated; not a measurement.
{"formula": "CaLa2C", "space_group": "P-3m1", "property": "surface energy and work function", "of": {"face": "(1 0 -1 1)", "terminations": ["Ca, with La at 0.96 Å beneath it as cut", "La, with C at 0.60 Å beneath it as cut"]}, "method": {"name": "r²SCAN on a slab", "program": "dft", "known_error": "In our r²SCAN tests, work functions were 0.2 eV too low on average and up to 0.7 (37 faces of 16 crystals), and five elements' mean surface energies within 21% of measurement; compounds' are untested."}, "notes": ["The surface stress is rough: in our test on one face of a metal, it went from 0.8 to 1.9 N/m with the mesh and the thickness.", "The cut breaks 14.7 La–La (3.62 to 3.80 Å), 7.4 Ca–La (4.26 Å), 4.9 Ca–Ca (3.80 Å) and 4.9 La–C (2.62 Å) bonds per nm², for the two new faces together.", "The slab's two sides differ, so its energy and stress are their means, and any pair of numbers is in the order of the terminations.", "The slab is bare and stoichiometric. A learned potential (PET-OMat) chose its cut and starting positions, from which r²SCAN relaxed it, with its middle held. A reconstruction may have been missed, and no other thickness was tried."], "values": {"mean_surface_energy_J_per_m2": 0.67, "work_function_eV": [2.64, 2.35], "mean_tensile_surface_stress_averaged_over_directions_N_per_m": 0.7, "outer_atoms_move_out_from_slab_middle_A": [{"Ca": 0.04}, {"La": -0.07}]}, "structure": {"cell": {"a": 3.798, "c": 10.194}, "sites": [["Ca", "1a", 0, 0, 0], ["La", "2d", "1/3", "2/3", 0.3587], ["C", "1b", 0, 0, 0.5]], "relaxed_in": "r²SCAN", "starting_structure": "a calculated one from the Alexandria database", "slab": {"atoms": 20, "thickness_A": 15.7, "surface_cell": {"a": 3.8, "b": 10.88, "gamma": 79.9}}}, "ground_state": {"method": "r²SCAN", "program": "dft", "energy_above_hull_meV_per_atom": 25, "magnetic_order": "none"}, "notes_on_the_results": {"notes": ["Another cut of this face gives 0.66 J/m²."]}, "run_times": {"this_property": ["The learned potential PET-OMat, first guess at the structure, which DFT may not use (4 atoms): 8 s on 4 vCPUs (Intel Xeon).", "The learned potential PET-OMat, screening and relaxations of candidate slabs, 3 runs (at most 112 atoms): from 21 s (1 face) to 99 s (13 faces) on 16 vCPUs (AMD EPYC), summing to 2.8 min.", "r²SCAN relaxation in a fixed cell, 2 runs (cell with vacuum): 35 s (8 atoms, 100 k-points, 4 steps) and 7.9 min (20 atoms, 40 k-points, 6 steps) on 4 vCPUs.", "r²SCAN single point, 4 runs: from 12 s (4 atoms, 1,575 k-points) to 6.3 min (20 atoms, 90 k-points, cell with vacuum) on 4 vCPUs, summing to 9.9 min.", "r²SCAN relaxation in a fixed cell, 2 runs (cell with vacuum): 69 s (20 atoms, 40 k-points, 5 steps) and 2.5 min (40 atoms, 20 k-points, 6 steps) on 16 vCPUs.", "r²SCAN single point, 3 runs: from 48 s (20 atoms, 75 k-points, cell with vacuum) to 2.0 min (40 atoms, 45 k-points, cell with vacuum) on 16 vCPUs, summing to 3.9 min.", "r²SCAN single point (4 atoms, 1,575 k-points): 87 s on 4 vCPUs (Intel Xeon).", "Together these used 4.1 vCPU-hours.", "These runs were for 4 cuts of its faces together."]}}